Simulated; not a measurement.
{"formula": "Li3OsBr8", "space_group": "C222", "property": "refractive index and optical absorption", "method": {"name": "r²SCAN+rVV10 by independent particles, moved to HSE06's gap, without excitons, local fields, phonons or spin–orbit coupling", "program": "dft", "known_error": "We have no test on magnets, and in our tests on 54 other crystals with direct gaps over 1.2 eV, it missed the refractive index measured below the gap by 3% on average."}, "notes": ["Spin–orbit coupling, which is left out, may change the gap and this spectrum.", "The onsets share the error of HSE06's gap. In our one test on a magnet of a 4d or 5d metal HSE06's gap was about 2 eV wider than the measured one, and in 44 magnetic insulators of 3d metals it missed by 0.7 eV on average.", "The remaining notes are on the crystal's structure and ground state.", "The ground state's two gaps alone don't show whether spin–orbit coupling has inverted the bands.", "Without a U, the gap in r²SCAN+rVV10 of a compound with moments on an open d shell can be several times too narrow.", "The magnetic orders were compared without spin–orbit coupling, which is strong on Os, and can change which is lowest.", "r²SCAN+rVV10 can choose the wrong magnetic order, or give one to a crystal that really has none."], "caution": "Some of these results are doubtful; see the notes after them.", "structure": {"cell": {"a": 7.735, "b": 10.258, "c": 7.729}, "sites": [["Li", "2a", 0, 0, 0], ["Li", "4k", 0.25, 0.25, 0.8004], ["Os", "2d", 0, 0, 0.5], ["Br", "4g", 0, 0.2544, 0], ["Br", "4h", 0, 0.2388, 0.5], ["Br", "8l", 0.2295, -0.0017, 0.7251]], "relaxed_in": "r²SCAN+rVV10", "starting_structure": "a calculated one from the Alexandria database"}, "values": {"refractive_index_at_long_wavelengths": 2.61, "electronic_permittivity": 6.81, "refractive_index_at_589_nm": 1.83, "refractive_index_at_589_nm_by_polarisation": {"along a": 2.25, "along b": 1.69, "along c": 1.58}, "birefringence_at_long_wavelengths": 0.388, "birefringence_at_589_nm": 0.662, "abbe_number": null, "onset_of_direct_absorption_at_1_per_μm_eV": 0.87, "onset_above_band_gap_eV": 0.06, "onset_of_direct_absorption_at_10_per_μm_eV": 1.28, "direct_absorption_at_589_nm_per_μm": 16, "efficiency_of_an_ideal_solar_cell_0.5_μm_thick_by_direct_absorption_percent": 24.6}, "ground_state": {"method": "r²SCAN+rVV10", "program": "dft", "energy_above_hull_meV_per_atom": 46, "magnetic_order": "antiferromagnetic"}, "notes_on_the_results": {"notes": ["Every transition is moved up by 0.53 eV, which makes the least direct gap 0.82 eV, as in HSE06. That is also its band gap, to within 0.02 eV.", "The transition across r²SCAN+rVV10's least direct gap is weak: its Kane energy 2|p|²/m is 0.02 eV, as a mean over polarisations (0.00 along a, 0.00 along b and 0.06 along c). No transition at that point up to 3.0 eV higher has a mean Kane energy of 1 eV.", "Some polarisation reaches 1 per μm at 0.83 eV, and at 1.04 eV all of them do, a spread of 0.21 eV. By axis, it is first reached at 0.99 eV along a, 1.04 eV along b and 0.83 eV along c. In between, the strongest absorption falls back to 1.9 per μm, at 1.04 eV.", "Up to 8 eV, the mean ε₂, smoothed by 0.1 eV, has peaks of 6.7 at 1.4 eV, 2.8 at 5.1 eV and 3.6 at 6.6 eV.", "Light of 589 nm lies above the direct gap, so the index there is the real part of a complex one, which we haven't tested and which can change fast with the wavelength. The mean index rises by 0.2161 from 656 to 486 nm, for an Abbe number of 3.9, which doesn't count, since the crystal absorbs at or near those wavelengths.", "Sunlight (AM1.5G) offers 53.8 mA/cm² above the band gap of 0.81 eV, of which a film 500 nm thick on a mirror, with no reflection at its front, absorbs 50.9. With only the radiative loss of a perfect absorber with that gap, a film's efficiency would be 24.6%. That is as uncertain as the absorption near the edge.", "The shift exceeds the gap that it corrects, so the strength of the absorption near the edge is uncertain. Where that absorption is strong, the index is uncertain too, even at long wavelengths. In a magnet one shift for all transitions is crude, and those within an ion's own shell, which colour many such crystals, are missing. If p, d or f levels of Os form a band edge, spin–orbit coupling mixes them, which can brighten a weak or forbidden transition, though not one that parity forbids, and can shrink the spread between polarisations."]}, "run_times": {"this_property": ["HSE06 single point with band energies, 2 runs (24 atoms, 16 k-points, spin-polarised): 50 s (bands at 6 k-points) and 94 s (bands at 4 k-points) on 16 vCPUs.", "HSE06 single point with band energies (24 atoms, 16 k-points, bands at 6 k-points, spin-polarised): 68 s on 32 vCPUs (Intel Xeon).", "PBEsol+U single point, 4 runs (24 atoms, 9 k-points, spin-polarised): 18 to 29 s each on 4 vCPUs (Intel Xeon), summing to 92 s.", "PBEsol+U search for the lowest filling of the orbitals (24 atoms, 9 k-points, spin-polarised, light settings): 1.8 min on 4 vCPUs (Intel Xeon).", "r²SCAN+rVV10 single point with independent-particle optics (24 atoms, 72 k-points, 36-point k-mesh for the optics, 202 bands, k·p interpolation between the k-points, spin-polarised): 44 s on 16 vCPUs (AMD EPYC).", "r²SCAN+rVV10 single point with independent-particle optics (24 atoms, 72 k-points, 1 k-point for the optics, 41 empty bands, spin-polarised): 27 s on 16 vCPUs (AMD EPYC).", "Together these used 1.8 vCPU-hours."]}}